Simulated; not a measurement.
{"formula": "KLi2LaI6", "space_group": "R3", "property": "relaxed structure and formation energy", "method": {"name": "r²SCAN+rVV10", "program": "our DFT code"}, "notes": ["A learned potential took the relaxation's first steps, and DFT finished it. No distortion of lower symmetry was looked for, except any that an order of spins or orbitals brings, so the crystal may be unstable against one.", "The values with spin–orbit coupling rest on a further run, with no atom moved. All the others leave it out. In our tests on six compounds, our DFT code and VASP differed by 0.01 eV per atom on average in the coupling's effect on the formation energy.", "The hull is built from a list of measured and predicted phases of these elements, in the same method. Most of those were relaxed by a learned potential and then loosely by DFT, which in a few left the potential's cell as it was.", "A label such as Li1 counts that element's sites, in the structure's order.", "The formation energy is relative to bcc K, bcc Li, double hcp La and solid I₂.", "Our list of phases has no other structure of this formula, so none was compared.", "The gap of a halide in r²SCAN+rVV10 is typically 25 to 35% too narrow, by our tests.", "With spin–orbit coupling a gap in r²SCAN+rVV10 is usually too narrow, so it needn't be nearer the real one than the gap without."], "structure": {"cell": {"a": 7.893, "c": 21.155}, "sites": [["K", "3a", 0, 0, 0], ["Li", "3a", 0, 0, 0.2014], ["Li", "3a", 0, 0, 0.7069], ["La", "3a", 0, 0, 0.5158], ["I", "9b", 0.0013, 0.3631, 0.4499], ["I", "9b", 0.0709, 0.736, 0.2813]], "relaxed_in": "r²SCAN+rVV10", "before_relaxation": {"source": "a calculated one from the Alexandria database", "space_group": "R3", "cell": {"a": 7.997, "c": 21.671}, "sites": [["K", "3a", 0, 0, 0], ["Li", "3a", 0, 0, 0.2011], ["Li", "3a", 0, 0, 0.7072], ["La", "3a", 0, 0, 0.5154], ["I", "9b", 0.0016, 0.3577, 0.4493], ["I", "9b", 0.0747, 0.737, 0.2791]]}}, "values": {"formation_energy_eV_per_atom": -1.547, "energy_above_hull_meV_per_atom": 56, "cohesive_energy_eV_per_atom": 3.26, "band_gap_eV": 3.44, "gap_is_direct": true, "least_direct_gap_eV": 3.44, "density_g_per_cm3": 4.16, "volume_Å3_per_atom": 38.05, "magnetic_order": "none", "formation_energy_with_spin_orbit_eV_per_atom": -1.531, "band_gap_with_spin_orbit_eV": 3.08, "least_direct_gap_with_spin_orbit_eV": 3.08, "dimensions_of_bonding": 3, "is_polar": true, "nearest_neighbours_Å": {"Li–I": 2.95, "La–I": 3.18, "K–I": 3.37}, "neighbours": {"K": "6 I (3 at 3.37 and 3 at 3.53 Å) [KI₆ octahedron, angles 77 to 110°]", "Li1": "6 I (3 at 2.95 and 3 at 3.10 Å) [LiI₆ octahedron, angles 86 to 94°]", "Li2": "6 I (3 at 2.99 and 3 at 3.09 Å) [LiI₆ octahedron, angles 84 to 95°]", "La": "6 I at 3.18 Å [LaI₆ octahedron, angles 81 to 102°]", "I1": "2 Li at 2.99 and 3.10 Å, 1 La at 3.18 Å and 1 K at 3.53 Å", "I2": "2 Li at 2.95 and 3.09 Å, 1 La at 3.18 Å and 1 K at 3.37 Å"}, "lowest_mixture_of_other_formulas": [{"formula": "LiI", "space_group": "Fm-3m", "share_of_atoms": 0.4, "formation_energy_eV_per_atom": -1.365, "structure_is_from": "the Materials Project"}, {"formula": "K2LaI5", "space_group": "Pnma", "share_of_atoms": 0.4, "formation_energy_eV_per_atom": -1.755, "structure_is_from": "the Materials Project"}, {"formula": "LaI3", "space_group": "Cmcm", "share_of_atoms": 0.2, "formation_energy_eV_per_atom": -1.773, "structure_is_from": "the Materials Project"}], "energy_above_that_mixture_meV_per_atom": 56}, "notes_on_the_results": {"notes": ["Through its 6 I, Li1 shares edges with 3 La, and corners with 6 Li (Li–I–Li 138 to 150°). Through its 6 I, Li2 shares a face with 1 La, and corners with 6 Li (Li–I–Li 138 to 150°) and 3 La. Through its 6 I, La shares a face with 1 Li, edges with 3 Li, and corners with 3 Li. That count leaves out K.", "No moments survive from a start with parallel spins.", "The band gap is direct, at Γ."], "on_the_method": {"known_error": "On compounds with a large volume per atom in our tests, it missed measured formation enthalpies by 0.06 eV per atom and volumes by 1.7% on average. Its competing phases and elements may have used any of our builds. Put on one zero, their energies agreed within 0.13 meV per atom in nine of ten, but about one magnetic run in fifty ended in another state."}}, "run_times": {"relaxation_and_ground_state": ["The learned potential PET-MAD, first guess at the structure, which DFT may not use (10 atoms): 12 s on 4 vCPUs (Intel Xeon).", "Our DFT code, r²SCAN+rVV10 single point, 2 runs (10 atoms): 11 s (16 k-points) and 32 s (3×3×3 k-mesh, spin-polarised) on 4 vCPUs (Intel Xeon).", "Our DFT code, r²SCAN+rVV10 relaxation (10 atoms, 3×3×3 k-mesh, 8 steps): 47 s on 4 vCPUs (Intel Xeon).", "Our DFT code, r²SCAN+rVV10 relaxation (10 atoms, 100 k-points, 2 steps): 14 s on 16 vCPUs (Intel Xeon).", "Our DFT code, r²SCAN+rVV10 single point with band energies (10 atoms, 3×3×3 k-mesh, bands at 53 k-points): 6 s on 16 vCPUs (AMD EPYC).", "Our DFT code, r²SCAN+rVV10 single point with band energies, 2 runs (10 atoms, 3×3×3 k-mesh): 29 s (bands at 21 k-points) and 32 s (bands at 25 k-points) on 4 vCPUs (Intel Xeon).", "Our DFT code, r²SCAN+rVV10+SOC single point with band energies, 2 runs (10 atoms, 16 k-points): 13 s (with a search for the band edges over many further k-points) and 16 s (bands at 10 k-points) on 16 vCPUs (Intel Xeon).", "Together these used 24 vCPU-minutes."]}}